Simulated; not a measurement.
{"formula": "BeGeN2", "space_group": "Pna2_1", "property": "point defect", "of": {"defect": "Ge on N's site", "site": ["N", "4a", 0.0892, 0.6326, 0.3856]}, "method": {"name": "DD-RSH-CAM supercell at one k-point, with the atoms held where r²SCAN left them after a search in PBEsol, and corrected for its size", "program": "VASP 6.6.1, with our DFT code for the band gap and the permittivities, and pydefect 0.10.1 for the correction", "known_error": "This sort of defect wasn't checked systematically, but donors' levels deeper than 0.1 eV were 0.4 eV from measured ones on average, and anion vacancies' 0.2 eV."}, "notes": ["Only the nearest neighbours are listed, so longer bonds may be left out.", "The remaining notes are on the crystal's structure and ground state.", "The gap in r²SCAN is typically 20 to 30% too narrow, by our tests."], "caution": "Some of these results are doubtful; see the notes after them.", "values": {"host_band_gap_eV": 5.67, "stable_charges": [3, 2, 1, 0, -1], "further_charges_may_be_stable": true, "transition_levels": [{"charges": "+3/+2", "above_valence_band_eV": 1.31, "below_conduction_band_eV": 4.36}, {"charges": "+2/+1", "above_valence_band_eV": 1.4, "below_conduction_band_eV": 4.27}, {"charges": "+1/0", "above_valence_band_eV": 2.27, "below_conduction_band_eV": 3.4}, {"charges": "0/-1", "above_valence_band_eV": 3.42, "below_conduction_band_eV": 2.25}]}, "structure": {"cell": {"a": 5.144, "b": 5.906, "c": 4.838}, "sites": [["Be", "4a", 0.0803, 0.1251, 0], ["Ge", "4a", 0.09, 0.6246, -0.0002], ["N", "4a", 0.0739, 0.1171, 0.366], ["N", "4a", 0.0892, 0.6326, 0.3856]], "relaxed_in": "r²SCAN", "starting_structure": "a calculated one from the Materials Project"}, "ground_state": {"method": "r²SCAN", "program": "our DFT code", "energy_above_hull_meV_per_atom": 0, "magnetic_order": "none"}, "notes_on_the_results": {"notes": ["Charges from +3 to −1 were calculated, in a supercell of 128 atoms whose images lie 11.3 Å apart. There, at one mean-value k-point, away from Γ, VASP relaxed 14 defect structures with PBEsol, and then, with r²SCAN, the best at each charge that the defect held. A relaxation stops, often at its first step in the second functional, once it is predicted to gain under 4 meV more in the first or 8 meV in the second, and that gain is counted. One that runs out of steps may have up to 50 meV left. The size correction (after Kumagai and Oba) uses a static permittivity of 8.6 to 9.8 by axis. Of two sites it is on the one that is lowest at a charge of −1, by 0.27 eV in PBEsol. Its other charges were started only there, and on another site its levels may differ.", "VASP then ran DD-RSH-CAM on five of the defect's structures and on the perfect cell, with the atoms held. Those are the states that were stable in r²SCAN or might become so, and the hybrid hasn't tested any other charge. The valence-band top is the perfect cell's highest level, moved by r²SCAN's step from its k-point to the true top, and the gap of 5.7 eV is DD-RSH-CAM's by our DFT code. DD-RSH-CAM's share of exact exchange falls from 100% at short range to 20% at long range, which is the inverse of the crystal's electronic permittivity, and is half way between at 0.3 Å.", "As the Fermi level rises through the gap, the defect's charge seems to go from +3 to +2, then +1, then 0, then −1. (+3/+2) lies 1.31 eV above the valence-band top and 4.36 eV below the conduction-band bottom. (+2/+1) lies 1.40 eV above the valence-band top and 4.27 eV below the conduction-band bottom. (+1/0) lies 2.27 eV above the valence-band top and 3.40 eV below the conduction-band bottom. (0/−1) lies 3.42 eV above the valence-band top and 2.25 eV below the conduction-band bottom.", "Counting from the valence-band top, the study from r²SCAN's energies, in HSE06's gap of 5.0 eV, has (+3/+2) at 0.78 eV; (+2/+1) at 1.12 eV; (+1/0) at 1.98 eV; (0/−1) at 3.08 eV. That puts (+3/+2) 4.25 eV, (+2/+1) 3.91 eV, (+1/0) 3.05 eV and (0/−1) 1.95 eV below HSE06's conduction-band bottom.", "At a charge of −1, it has 2 Be at 2.00 Å and 2 Ge at 2.16 Å, where N had 2 Be at 1.78 Å and 2 Ge at 1.86 Å. At a charge of 0, with one unpaired electron and 48% of the atoms' spin on one Ge, it has 2 Be at 2.08 Å and 2 Ge at 2.20 Å, where N had 2 Be at 1.78 Å and 2 Ge at 1.86 Å. At a charge of +1, it has 2 Be at 2.13 to 2.21 Å and 2 Ge at 2.22 Å, where N had 2 Be at 1.78 Å and 2 Ge at 1.86 Å. At a charge of +2, with one unpaired electron and 41% of the atoms' spin on one Ge, it has 2 Be at 2.24 Å, 2 Ge at 2.24 to 2.29 Å and 1 N at 2.67 Å, where N had 2 Be at 1.78 Å and 2 Ge at 1.86 Å. At a charge of +3, it has 2 N at 2.05 to 2.34 Å, 1 Be at 2.14 Å and 2 Ge at 2.25 to 2.43 Å, where N had 2 Be at 1.78 Å and 2 Ge at 1.86 Å (of which 1 Be is now 2.54 Å away), and lies 0.6 Å off the site, and one Be atom has moved 0.9 Å away from the defect's site.", "At a charge of +1, DD-RSH-CAM leaves a force of 0.8 eV/Å, net of any in the perfect cell, on an atom, so that state might gain up to some tenths of an eV by relaxing.", "The study in r²SCAN has these doubts, which the hybrid hasn't tested. A separate search, for the crystal's doping limits, found this defect lower, with a formation energy at the valence-band top of 1.37 eV at a charge of +5, 1.94 eV at +4 and 2.36 eV at +3, though perhaps on another site. So a stable charge or a level may be missing or wrong here.", "The charge +2 is stable by only 0.04 eV, which is within this method's error, so it may not be stable at all."]}, "run_times": {"this_property": ["Our DFT code, r²SCAN DFPT permittivity and Born charges with their ground state (16 atoms, 72 k-points, further k-points of its own for the field's response): 12 s on 16 vCPUs (AMD EPYC).", "Our DFT code, RPA@r²SCAN dielectric matrix at one q-point with its ground state (16 atoms, 4 k-points, 1,319 empty bands, 150 eV screening cutoff): 30 s on 16 vCPUs (AMD EPYC).", "Our DFT code, DD-RSH-CAM single point (16 atoms, 36 k-points): 27 s on 16 vCPUs (AMD EPYC).", "Our DFT code, r²SCAN single point (16 atoms, 72 k-points): 6 s on 4 vCPUs (AMD EPYC).", "Our DFT code, HSE06 single point (16 atoms, 36 k-points): 20 s on 16 vCPUs (AMD EPYC).", "Our DFT code, r²SCAN single point with band energies (16 atoms, 128 k-points, bands at 4 k-points): 9 s on 4 vCPUs (AMD EPYC).", "Our DFT code, r²SCAN DFPT Γ-point phonons, permittivity and Born charges with their ground state (16 atoms, 72 k-points, further k-points of its own for the field's response): 29 s on 16 vCPUs (AMD EPYC).", "pydefect, finite-size charge corrections, 19 runs: 2 to 4 s each on 4 vCPUs (AMD EPYC), summing to 53 s.", "Its runs, timed or not, include those on the perfect crystal, and the semilocal search for the defect's structures."]}}